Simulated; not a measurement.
{"formula": "CoCm2(SO4)2(TeO3)2", "space_group": "P-1", "property": "band gap", "method": {"name": "HSE06, without phonons or spin–orbit coupling, but for the values that name the coupling", "program": "dft", "known_error": "We have no test on such magnets, and in our tests on four magnetic dioxides of actinides HSE06 missed the measured gap by 0.3 eV on average."}, "notes": ["The least direct gap is taken within one spin.", "Excitations within a partly filled d shell can absorb light far below this gap.", "That is with the moments along c, and is only an estimate, since a magnet's band edges may be other states in the two methods.", "Coordinates of k are in the reciprocal axes of the conventional cell.", "The remaining notes are on the crystal's structure and ground state.", "Nearly all the compounds of Cm from which the hull is built are copies of like elements' compounds, so a missing competing phase is likelier than usual.", "r²SCAN+U can choose the wrong magnetic order, or give one to a crystal that really has none."], "caution": "The crystal's structure or ground state is in some doubt; see the notes after the results.", "values": {"band_gap_eV": 4.67, "gap_type": "indirect", "valence_top_at": "zone-boundary point k = (0.5, 0, 0.5)", "conduction_bottom_at": "Γ", "least_direct_gap_eV": 4.77, "least_direct_gap_at": "Γ", "band_gap_with_spin_orbit_eV": 4.51, "sizes_of_the_largest_moments_within_atomic_spheres_μB": {"Cm": 6.46, "Co": 2.63}}, "structure": {"cell": {"a": 5.352, "b": 7.962, "c": 8.227, "alpha": 64.48, "beta": 72.65, "gamma": 86.31}, "sites": [["Co", "1a", 0, 0, 0], ["Cm", "2i", 0.088, 0.2505, 0.5177], ["Te", "2i", 0.4814, 0.7326, 0.1554], ["S", "2i", 0.2234, 0.7523, 0.754], ["O", "2i", 0.0792, 0.5946, 0.7646], ["O", "2i", 0.1212, 0.7793, 0.9273], ["O", "2i", 0.1826, 0.92, 0.588], ["O", "2i", 0.2536, 0.9237, 0.1625], ["O", "2i", 0.2555, 0.5666, 0.3907], ["O", "2i", 0.2798, 0.1914, 0.7575], ["O", "2i", 0.5053, 0.7226, 0.7225]], "relaxed_in": "r²SCAN+U (U = 2.3 eV on Co)", "starting_structure": "a guess, made by putting other elements into another crystal's structure, with its cell estimated from like compounds, by learned potentials and a fit to DFT's volumes"}, "ground_state": {"method": "r²SCAN+U", "program": "dft", "energy_above_hull_meV_per_atom": 0, "band_gap_eV": 3.6, "band_gap_with_spin_orbit_eV": 3.43, "magnetic_order": "ferrimagnetic", "kind_of_order_is_decided_in_this_method": false}, "notes_on_the_results": {"notes": ["Both edges belong to the minority spin.", "The gap with spin–orbit coupling is HSE06's, less the 0.16 eV that the coupling takes from the gap in r²SCAN+U on this structure.", "The remaining notes are on the crystal's structure and ground state.", "The magnetic order is undecided, since the lowest states are too close to rank with confidence.", "The gap depends on the order: in r²SCAN+U and on the same k-points, another state, with opposed spins and no net moment, has a gap that is 0.10 eV wider."]}, "run_times": {"this_property": ["HSE06 single point with band energies (21 atoms, 24 k-points, bands at 6 k-points, spin-polarised): 12 min on 16 vCPUs (Intel Xeon)."]}}